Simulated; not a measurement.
{"formula": "Ag2MgF4", "space_group": "Cmmm", "property": "orbital make-up of the electronic states", "method": {"name": "r²SCAN, with Löwdin's projections of the states", "program": "our DFT code", "known_error": "In our tests on 61 crystals, our DFT code and VASP agreed within 0.05 eV on a centre and 1 point on a share nine times in ten, but another choice of orbitals often changes a share by 10 to 60% of itself, and typically moves a centre by 0.1 eV, or by 0.3 for an early metal's d and 0.7 for a metal's p."}, "notes": ["Our DFT code projects the states on free atoms' orbitals, made orthogonal by Löwdin's method, and our own script averages over energy, so counts and shares are approximate.", "A shell's centre is the mean energy of the middle 80% of its filled states, over all its element's atoms, and its marks are the means around their 10% and 90% points. Its count includes its share of the bonds, so a formally empty shell has one too.", "What a shell has below the lowest energy that is counted, as in the 2s bands of N, O and F, is left out, so its count can be short.", "Energies are from the valence-band top, and states are counted down to −12 eV. A shell may have gaps between its marks, so its centre is a mean and needn't be a level. Weight in a distant band can pull a mark far out, and the centre too.", "The shares of the highest filled and the lowest empty state are means over any states that are degenerate with them. Those within 0.3 eV can differ, since a flatter band nearby can outweigh that state.", "The remaining notes are on the crystal's structure and ground state.", "r²SCAN puts Cu's and Ag's filled d levels too high, so such a compound's gap is typically 1 to 2 eV too narrow, and can close."], "caution": "Some of these results are doubtful; see the notes after them.", "structure": {"cell": {"a": 5.243, "b": 11.426, "c": 3.048}, "sites": [["Ag", "4i", 0, 0.173, 0], ["Mg", "2c", 0.5, 0, 0.5], ["F", "4g", 0.2537, 0, 0], ["F", "4j", 0, 0.3293, 0.5]], "relaxed_in": "r²SCAN", "starting_structure": "a calculated one from the Alexandria database"}, "values": {"filled_shells": {"Ag 4d": {"electrons_per_atom": 9.9, "centre_eV": -0.98, "lower_mark_eV": -3.0, "upper_mark_eV": -0.2}, "F 2p": {"electrons_per_atom": 5.8, "centre_eV": -3.55, "lower_mark_eV": -4.8, "upper_mark_eV": -1.4}}, "shares_within_0.3_eV_of_the_valence_band_top_percent": {"Ag 4d": 80, "F 2p": 19, "the rest": 1}, "shares_within_0.3_eV_of_the_conduction_band_bottom_percent": {"Ag 4d": 7, "F 2p": 7, "the rest": 86}, "shares_of_the_highest_filled_state_percent": {"Ag 4d": 81, "F 2p": 19}, "shares_of_the_lowest_empty_state_percent": {"Ag 4d": 8, "F 2p": 4, "the rest": 87}}, "ground_state": {"method": "r²SCAN", "program": "our DFT code", "energy_above_hull_meV_per_atom": 41, "magnetic_order": "none"}, "notes_on_the_results": {"notes": ["The rest of the states lies in shells that aren't named, such as most elements' outer s, or in no orbital, as between the atoms. At the conduction-band bottom it is so large that the named shells are a poor description. Most metals' empty p shells aren't projected on, so their neighbours' counts and shares take in part of that weight."]}, "run_times": {"this_property": ["Our DFT code, r²SCAN single point with density of states (7 atoms, 288 k-points, 2,592-point k-mesh for the density of states): 7 s on 16 vCPUs (AMD EPYC)."]}}